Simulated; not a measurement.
{"formula": "BaAu7Ge2", "space_group": "Cmmm", "property": "plasma frequency and Fermi velocity", "method": {"name": "r²SCAN", "program": "The DFT code and BoltzTraP2 26.3.1", "known_error": "In our tests on 28 metals, its plasma frequencies missed the measured ones by 13% in the median and were mostly too high, most of all in the magnets Fe and FeSn, at 1.7 and 2.6 times the measured."}, "notes": ["BoltzTraP2 interpolated the bands from 396 irreducible k-points. The sums over the Fermi surface are at 300 K, without spin–orbit coupling. The plasma frequency is Drude's, unscreened. All electrons are taken to have one mean free path λ, which isn't calculated. Correlations that make electrons heavier are left out."], "structure": {"cell": {"a": 9.176, "b": 10.934, "c": 4.599}, "sites": [["Ba", "2a", 0, 0, 0], ["Au", "2c", 0.5, 0, 0.5], ["Au", "4i", 0, 0.3462, 0], ["Au", "8q", 0.2308, 0.1232, 0.5], ["Ge", "4j", 0, 0.249, 0.5]], "relaxed_in": "r²SCAN", "starting_structure": "a calculated one from the Alexandria database"}, "values": {"plasma_frequency_eV": 3.97, "rms_fermi_velocity_1e5_m_per_s": 7.3, "resistivity_times_mean_free_path_1e-16_ohm_m2": 24.3, "lowest_plasma_frequency_eV": 3.69, "highest_plasma_frequency_eV": 4.31, "resistivity_times_mean_free_path_along_best_axis_1e-16_ohm_m2": 21.3, "resistivity_times_mean_free_path_along_worst_axis_1e-16_ohm_m2": 26.2}, "ground_state": {"method": "r²SCAN", "program": "dft", "energy_above_hull_meV_per_atom": 70, "magnetic_order": "none"}, "notes_on_the_results": {"notes": ["The plasma frequency is 4.31 eV along a, 3.89 along c and 3.69 along b, with a root mean square of 3.97. On their own k-mesh, these sums have 0.26 states per eV and atom at the Fermi level.", "The resistivity times λ is 21.3 × 10⁻¹⁶ Ω m² along a, 26.2 along c and 26.2 along b, with a harmonic mean of 24.3."]}, "run_times": {"this_property": ["r²SCAN single point with band energies, 5 runs (10 atoms, 216 k-points): from 14 s (bands at 396 k-points) to 34 s (bands at 320 k-points) on 16 vCPUs, summing to 1.7 min.", "BoltzTraP2, band interpolation and Boltzmann transport, 3 runs (10 atoms, 6 bands): from 8 s (63 irreducible k-points) to 9 s (396 irreducible k-points) on 4 vCPUs (Intel Xeon), summing to 25 s.", "Together these used 29 vCPU-minutes."]}}